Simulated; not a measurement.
{"formula": "Bi4Te3", "space_group": "R-3m", "property": "orbital make-up of the electronic states", "method": {"name": "r²SCAN+rVV10, with Löwdin's projections of the states", "program": "our DFT code", "known_error": "In our tests on 61 crystals, our DFT code and VASP agreed within 0.05 eV on a centre and 1 point on a share nine times in ten, but another choice of orbitals often changes a share by 10 to 60% of itself, and typically moves a centre by 0.1 eV, or by 0.3 for an early metal's d and 0.7 for a metal's p."}, "notes": ["Our DFT code projects the states on free atoms' orbitals, made orthogonal by Löwdin's method, and our own script averages over energy, so counts and shares are approximate.", "A shell's centre is the mean energy of the middle 80% of its filled states, over all its element's atoms, and its marks are the means around their 10% and 90% points. Its count includes its share of the bonds, so a formally empty shell has one too.", "Energies are from the Fermi level, and states are counted down to −17 eV. A shell may have gaps between its marks, so its centre is a mean and needn't be a level. Weight in a distant band can pull a mark far out, and the centre too.", "Densities of states are of both spins, and are converged to about 5%, except beside narrow peaks and in dips. Those at the Fermi level are averaged over about 0.1 eV, so beside a steep edge they take in its tail.", "The rest of the states lies in shells that aren't named, such as most elements' outer s, or in no orbital, as between the atoms.", "These states are calculated without spin–orbit coupling, which would split Bi 6p and Te 5p."], "caution": "The crystal's structure or ground state is in some doubt; see the notes after the results.", "values": {"filled_shells": {"Bi 6s": {"electrons_per_atom": 1.9, "centre_eV": -11.12, "lower_mark_eV": -13.2, "upper_mark_eV": -6.1}, "Bi 6p": {"electrons_per_atom": 2.9, "centre_eV": -3.21, "lower_mark_eV": null, "upper_mark_eV": -1.0}, "Te 5s": {"electrons_per_atom": 1.9, "centre_eV": -11.55, "lower_mark_eV": -13.3, "upper_mark_eV": -8.1}, "Te 5p": {"electrons_per_atom": 4.3, "centre_eV": -3.12, "lower_mark_eV": -5.8, "upper_mark_eV": -1.4}}, "states_at_the_fermi_level_per_eV_per_atom": 0.02, "mean_states_per_eV_per_atom_in_ranges_from_the_fermi_level": {"−1.5 to 0 eV": 0.38, "−0.3 to 0 eV": 0.06, "0 to 0.3 eV": 0.066, "0 to 1.5 eV": 0.56}, "shares_at_the_fermi_level_percent": {"Bi 6p": 70, "Te 5p": 15, "Te 5s": 9, "Bi 6s": 3, "the rest": 3}, "states_at_the_fermi_level_per_eV_per_atom_of_its_element": {"Bi 6s": 0.001, "Bi 6p": 0.024, "Te 5s": 0.004, "Te 5p": 0.007}}, "structure": {"cell": {"a": 4.449, "c": 42.438}, "sites": [["Bi", "6c", 0, 0, 0.1472], ["Bi", "6c", 0, 0, 0.2863], ["Te", "3a", 0, 0, 0], ["Te", "6c", 0, 0, 0.4205]], "relaxed_in": "r²SCAN+rVV10", "starting_structure": "a measured one from the Crystallography Open Database"}, "ground_state": {"method": "r²SCAN+rVV10", "program": "our DFT code", "energy_above_hull_meV_per_atom": 0, "magnetic_order": "none"}, "notes_on_the_results": {"notes": ["Part of Bi 6p lies far down, among the s bands, which pull its lower mark down to −8.3 eV, so that isn't given as a value.", "Within 1.5 eV of the Fermi level the density of states, per eV and atom and averaged over about 0.1 eV, is highest (1.02) at +0.85 eV. It stays above half of that from +0.48 to +1.43 eV. Within 1.5 eV of the Fermi level it is lowest (0.010) at −0.05 eV.", "The remaining notes are on the crystal's structure and ground state.", "The ground state's bands, in r²SCAN+rVV10, touch or overlap only slightly, and that functional can close a real gap."]}, "run_times": {"this_property": ["Our DFT code, r²SCAN+rVV10 single point with density of states (7 atoms, 8×8×8 k-mesh, 17×17×17 k-mesh for the density of states): 51 s on 16 vCPUs (Intel Xeon)."]}}